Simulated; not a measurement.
{"formula": "CaMg9Rh2", "space_group": "I4_1/amd", "property": "optical response and colour of a metal", "method": {"name": "r²SCAN", "program": "dft", "known_error": "In our tests on 21 metals, its reflectance near 633 nm missed the measured one by 4 percentage points in the median, but by 19 to 28 in copper, TiN and AuAl₂, and in an earlier test by 38 in VN."}, "notes": ["The spectrum is that of independent particles, without local fields or spin–orbit coupling. The free electrons' damping isn't calculated, but taken as 0.1 eV. The transitions between bands are smeared by 0.1 eV, and their lifetimes, which would smooth peaks and dips, are left out.", "A reflectance is a flat surface's at normal incidence, and the colour is that of its mirror reflection in daylight. They and ε are means over polarisations. The film is free-standing and has that mean ε, and the sunlight is AM1.5G. The sphere is far smaller than the wavelength, and a value for a range is a mean over photon energy.", "The lowest plasmon is taken as the first energy at which ε₁ rises through zero with an ε₂ under 2, or under 5 if that zero is sharp. The strongest peak of energy loss can lie far higher. Over 8 eV ε₁ often grazes zero, so the plasmon can be many eV wide, and another zero could have counted. Its energy hasn't been tested against measurement."], "values": {"unscreened_plasma_energy_of_free_electrons_eV": 3.4, "least_unscreened_plasma_energy_over_polarisations_eV": 3.21, "polarisation_of_plasmon_and_onset": "along c", "lowest_plasmon_eV": 10.84, "interband_onset_eV": null, "reflectance_percent": {"450 nm": 68, "550 nm": 68, "633 nm": 69, "650 nm": 69}, "permittivity_at_633_nm": {"ε1": -12, "ε2": 15}, "interband_ε2": {"0.5 eV": 151, "0.75 eV": 81, "1 eV": 38, "1.25 eV": 26, "1.5 eV": 19, "2 eV": 14, "3 eV": 6.4, "5 eV": 3.0}, "plasmonic_quality_−ε1/ε2_at_633_nm": 0.83, "colour_CIELAB": {"L*": 86, "a*": 1, "b*": 0, "C*": 1}, "sunlight_absorbed_by_an_opaque_piece_percent": 26, "daylight_through_a_10_nm_film_percent": 29, "width_of_hyperbolic_range_eV": 0.0, "absorption_of_a_small_sphere_in_water_um2_per_um3": {"400 to 700 nm": 20, "700 to 1350 nm": 3.8}, "mean_interband_ε2_from_800_to_2500_nm": 55}, "structure": {"origin_choice": 2, "cell": {"a": 11.591, "c": 7.571}, "sites": [["Ca", "4a", 0, 0.75, 0.125], ["Mg", "4b", 0, 0.25, 0.375], ["Mg", "32i", 0.1227, 0.0528, 0.1958], ["Rh", "8d", 0, 0, 0.5]], "relaxed_in": "r²SCAN", "starting_structure": "a calculated one from the Alexandria database"}, "ground_state": {"method": "r²SCAN", "program": "dft", "energy_above_hull_meV_per_atom": 55, "magnetic_order": "none"}, "notes_on_the_results": {"notes": ["The free electrons' plasma energy is 3.40 eV (3.2 across c and 3.8 along c). The plasmon is given for light polarised along c, where the crystal conducts best. With the transitions between bands, the lowest plasmon lies at 10.84 eV, where that polarisation's ε₁ rises through zero and ε₂, with the free electrons' part, is 0.52.", "For light polarised along c, the ε₂ of the transitions between bands is already over 1 at 0.3 eV, the lowest energy that is looked at, so no onset is given. A clear window, in which it stays under 1 just above the plasmon, is looked for only where the plasmon lies under 5 eV.", "At 633 nm, depending on the polarisation, it reflects 71% across c and 64% along c, a contrast of 7 points.", "The absorption of a small sphere of it in water has no strong, clear peak between 0.5 and 5 eV, but rises to 163 μm² per μm³ by 5 eV. The sphere's plasmon needs ε₁ near −3.5 and a small ε₂."]}, "run_times": {"this_property": ["r²SCAN single point with independent-particle optics (24 atoms, 160 k-points, 80-point k-mesh for the optics, 311 bands, k·p interpolation between the k-points): 63 s on 16 vCPUs (Intel Xeon)."]}}